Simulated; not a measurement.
{"formula": "Gd6FeBi2", "space_group": "P-62m", "property": "magnetic moments under pressure", "method": {"name": "r²SCAN+rVV10, from cells of slightly less and more volume with the shape and atoms relaxed, at 0 K", "program": "dft", "known_error": "In our tests of r²SCAN on three strongly magnetic metals, the net moment's fall with pressure was within 12% of the measured one in two of them, but three times too small in YFe₂, and in 29 crystals whose d ln m/d ln V was 1 or more, another meta-GGA found no magnetic order in half, and typically differed by a factor of two in the rest."}, "notes": ["The values leave out spin–orbit coupling.", "The remaining notes are on the crystal's structure and ground state.", "r²SCAN+rVV10 can give a metal moments that are too large, or that the real one lacks, and can choose the wrong order."], "structure": {"cell": {"a": 8.365, "c": 4.242}, "sites": [["Gd", "3f", 0.4112, 0, 0], ["Gd", "3g", 0.7647, 0, 0.5], ["Fe", "1a", 0, 0, 0], ["Bi", "2d", "1/3", "2/3", 0.5]], "relaxed_in": "r²SCAN+rVV10", "starting_structure": "a measured one from the Crystallography Open Database"}, "values": {"log_moment_slope_with_log_volume": 0.05, "hydrostatic_bulk_modulus_GPa": 56.9}, "ground_state": {"method": "r²SCAN+rVV10", "program": "dft", "energy_above_hull_meV_per_atom": 0, "magnetic_order": "ferrimagnetic"}, "notes_on_the_results": {"notes": ["With 2% less and more volume (steps of 0.02 in ln V), and the shape and atoms relaxed, in the same magnetic order, the pressure changes by +1.18 and −1.10 GPa, which is a bulk modulus of 56.9 GPa. Each 1% of volume changes a by 0.29% and c by 0.43%.", "The integral of the spin density's size, which is 5.81 μB per atom, changes by −0.11% when squeezed and by +0.11% when stretched, so d ln m/d ln V is 0.05. The net moment changes by +0.070 and −0.061 μB per formula unit."]}, "run_times": {"this_property": ["r²SCAN+rVV10 relaxation in a fixed cell, 5 runs (9 atoms, 432 k-points, spin-polarised): from 38 s (1 step) to 72 s (3 steps) on 16 vCPUs (AMD EPYC), summing to 4.4 min."]}}